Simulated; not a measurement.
{"formula": "PrSbO4", "space_group": "P2_1/c", "property": "effective masses", "method": {"name": "r²SCAN without spin–orbit coupling or phonons, as the bare bands' conductivity masses, averaged over each edge's carriers at 300 K", "program": "Our DFT code and BoltzTraP2 26.3.1"}, "notes": ["A carrier's mass is the harmonic mean over directions.", "The distance to the next band is the least at one k-point, among the states within 0.1 eV of the edge.", "Real 4f levels, which are left out, can lie within the gap, and then take the place of a band edge.", "Coordinates of k are in the reciprocal axes of the conventional cell.", "The remaining notes are on the crystal's structure and ground state.", "Pr is calculated as trivalent, with its 4f electrons held in the core, so their moment and levels are left out. Its PAW file is pslibrary's, regenerated with an added f projector that was set by agreement with VASP.", "Pr's filled 4f level can really lie above the anions' bands, and narrow the gap greatly.", "The gap in r²SCAN is usually too narrow, unless a real 4f level lies inside it.", "The ground state's values with spin–orbit coupling are our DFT code's without it, plus the changes that VASP finds in r²SCAN, since our DFT code can't add it with our PAW files that hold 4f electrons in the core."], "caution": "Some of these results are doubtful; see the notes after them.", "values": {"electron_mass_mₑ": 0.49, "electron_masses_by_direction_mₑ": {"at 7° from c": 0.43, "along b": 0.47, "at 7° from the normal to the bc plane": 0.57}, "electron_density_of_states_mass_mₑ": 0.48, "effective_density_of_conduction_states_at_300_K_per_cm3": 8.2e+18, "conduction_bottom_at": "Γ", "distance_to_the_next_conduction_band_eV": 0.83, "hole_mass_mₑ": 4.7, "hole_masses_by_direction_mₑ": {"along b": 2.8, "at 20° from [10−1]": 5.9, "at 28° from [101]": 9.4}, "hole_density_of_states_mass_mₑ": 8.6, "effective_density_of_valence_states_at_300_K_per_cm3": 6.3e+20, "valence_top_at": "near k = (0.08, 0, −0.17)", "distance_to_the_next_valence_band_eV": 0.0}, "structure": {"cell": {"a": 5.361, "b": 5.067, "c": 13.429, "beta": 108.49}, "sites": [["Pr", "4e", 0.152, 0.1868, 0.1629], ["Sb", "4e", 0.4158, 0.2479, 0.4296], ["O", "4e", 0.0804, 0.1246, 0.3338], ["O", "4e", 0.2544, 0.5633, 0.476], ["O", "4e", 0.3655, 0.0728, 0.558], ["O", "4e", 0.4838, 0.0995, 0.8097]], "relaxed_in": "r²SCAN", "starting_structure": "a calculated one from the Materials Project"}, "ground_state": {"method": "r²SCAN", "program": "our DFT code", "energy_above_hull_meV_per_atom": 8, "magnetic_order_without_4f_moments": "none"}, "notes_on_the_results": {"notes": ["The remaining notes are on the crystal's structure and ground state.", "The crystal lies 8 meV per atom above another structure of this formula, one from the Materials Project in space group P2_1/c too but with its atoms arranged differently."], "on_the_method": {"known_error": "We have no test on bands as narrow as its holes', whose masses depend strongly on the functional, and whose real carriers often hop as small polarons."}}, "run_times": {"this_property": ["Our DFT code, r²SCAN single point with band energies, 6 runs (24 atoms, 32 k-points): from 7 s (bands at 46 k-points) to 44 s (bands at 320 k-points) on 16 vCPUs (AMD EPYC), summing to 2.8 min.", "Our DFT code, r²SCAN single point with band energies (24 atoms, 32 k-points, bands at 1 k-point): 14 s on 4 vCPUs (AMD EPYC).", "BoltzTraP2, band interpolation and Boltzmann transport (24 atoms, 10 bands, 602 irreducible k-points): 25 s on 4 vCPUs (Intel Xeon).", "Together these used 47 vCPU-minutes."]}}